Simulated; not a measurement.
{"series": "Si between the atoms in BP, at each charge, as a scatterer of heat", "what_changes": "the charge", "about": "These values are gathered from the members' own records, and the series may have further members that aren't given here. A pair of members is compared in the methods that have both. The methods disagree on it if two put it in opposite orders, each by more than any stated margin, and it's otherwise too close to tell if one is within that margin. Signs are counted likewise. A percentage is null where the mean size is within the margin. Agreement between methods doesn't show that they're right.", "quantities": [{"quantity": "the thermal resistivity that 1e20 defects per cm³ add at 300 K, in m K/kW"}, {"quantity": "the fall in the conductivity, as a mean over directions, at 300 K with 1e20 defects per cm³, in per cent"}]}